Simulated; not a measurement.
{"formula": "Cu5ZnGaAl2", "space_group": "Cmc2_1", "property": "Bader charges", "method": {"name": "r²SCAN, with Bader's analysis of the density", "program": "our DFT code", "known_error": "In our tests on over 100 crystals, our DFT code's and VASP's mean charges of an element differed by 0.01 e in the median, and by about 0.3 e at most, in perchlorates, where our DFT code's match a calculation with all the electrons."}, "notes": ["Sites are numbered by element in the order of the structure's list, and are given only where an element's atoms differ by 0.05 e or more.", "A Bader charge is not an oxidation state: in a salt it's usually smaller, and in an alloy it also counts how the atoms share the space.", "Our own script averages the atoms' charges, and gives any maximum of the density on a bond between two like atoms of a non-metal or metalloid to those atoms.", "Electrons between the atoms, as in an electride, count as an atom's unless the density has a maximum there."], "values": {"mean_charges_e": {"Cu": -0.63, "Zn": 0.11, "Ga": 0.18, "Al": 1.44}, "charges_of_unlike_sites_e": {"Cu1": -0.57, "Cu2": -1.05, "Cu3": -0.4, "Cu4": -0.57, "Cu5": -0.58}, "mean_basin_volumes_Å3": {"Cu": 14.8, "Zn": 13.3, "Ga": 15.5, "Al": 9.1}}, "structure": {"cell": {"a": 4.112, "b": 12.645, "c": 9.329}, "sites": [["Cu", "4a", 0, 0.019, -0.0018], ["Cu", "4a", 0, 0.0839, 0.2392], ["Cu", "4a", 0, 0.1683, 0.5081], ["Cu", "4a", 0, 0.2223, 1], ["Cu", "4a", 0, 0.439, 0.1403], ["Zn", "4a", 0, 0.1093, 0.7695], ["Ga", "4a", 0, 0.2711, 0.2866], ["Al", "4a", 0, 0.3677, 0.5832], ["Al", "4a", 0, 0.4288, 0.8808]], "relaxed_in": "r²SCAN", "starting_structure": "a calculated one from the Alexandria database"}, "ground_state": {"method": "r²SCAN", "program": "our DFT code", "energy_above_hull_meV_per_atom": 111, "magnetic_order": "none"}, "run_times": {"this_property": ["Our DFT code, r²SCAN single point with Bader charges (18 atoms, 400 k-points): 99 s on 16 vCPUs (Intel Xeon)."]}}